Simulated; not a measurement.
{"series": "Sc on Al's site in different crystals, at a charge of 0, as a scatterer of heat", "what_changes": "the host, in order of its own conductivity", "about": "These values are gathered from the members' own records, and the series may have further members that aren't given here. A pair of members is compared in the methods that have both. The methods disagree on it if two put it in opposite orders, each by more than any stated margin, and it's otherwise too close to tell if one is within that margin. Signs are counted likewise. A percentage is null where the mean size is within the margin. Agreement between methods doesn't show that they're right.", "quantities": [{"quantity": "the thermal resistivity that 1e20 defects per cm³ add at 300 K, in m K/kW", "methods_and_checks": ["Each value is from VASP's force constants in that method, our T-matrix for one defect, and phono3py's Boltzmann equation, with our own sum over the three lowest branches. HSE06 and PBEsol take part of their force constants from r²SCAN, so the three aren't independent. Scattering by free carriers is left out, and for dopants that give them the measured added resistivity is typically four times r²SCAN's. For other impurities r²SCAN's is typically off by a factor of 1.6, either way. Both missed our pass mark of 1.5. Defects nearly always lower the conductivity, so the tally of signs says little here."], "members": [{"member": "Al2O3", "r²SCAN": 3.64, "HSE06": 3.4, "PBEsol": 3.72}, {"member": "AlN", "r²SCAN": 2.18, "HSE06": 2.16, "PBEsol": 2.29}], "agreement": {"all methods": {"on_each_member's_sign": {"agree": 2, "disagree": 0}, "on_each_pair's_order": {"agree": 1, "disagree": 0}}, "HSE06 against r²SCAN": {"on_each_member's_sign": {"agree": 2, "disagree": 0}, "on_each_pair's_order": {"agree": 1, "disagree": 0}, "mean_difference": -0.13, "mean_absolute_difference_as_percent_of_the_mean_size": 4.5, "mean_absolute_difference_in_changes_between_members_as_percent_of_their_mean_size": 15.1}, "PBEsol against r²SCAN": {"on_each_member's_sign": {"agree": 2, "disagree": 0}, "on_each_pair's_order": {"agree": 1, "disagree": 0}, "mean_difference": 0.095, "mean_absolute_difference_as_percent_of_the_mean_size": 3.3, "mean_absolute_difference_in_changes_between_members_as_percent_of_their_mean_size": 2.1}}}, {"quantity": "the fall in the conductivity, as a mean over directions, at 300 K with 1e20 defects per cm³, in per cent", "methods_and_checks": ["Each value is from VASP's force constants in that method, our T-matrix for one defect, and phono3py's Boltzmann equation, with our own sum over the three lowest branches. HSE06 and PBEsol take part of their force constants from r²SCAN, so the three aren't independent. Scattering by free carriers is left out, and for dopants that give them the measured added resistivity is typically four times r²SCAN's. For other impurities r²SCAN's is typically off by a factor of 1.6, either way. Both missed our pass mark of 1.5. Defects nearly always lower the conductivity, so the tally of signs says little here."], "members": [{"member": "Al2O3", "r²SCAN": 12.4, "HSE06": 11.1, "PBEsol": 11.8}, {"member": "AlN", "r²SCAN": 42.5, "HSE06": 41.9, "PBEsol": 41.4}], "agreement": {"margin": 1.0, "all methods": {"on_each_member's_sign": {"agree": 2, "disagree": 0}, "on_each_pair's_order": {"agree": 1, "disagree": 0}}, "HSE06 against r²SCAN": {"on_each_member's_sign": {"agree": 2, "disagree": 0}, "on_each_pair's_order": {"agree": 1, "disagree": 0}, "mean_difference": -0.95, "mean_absolute_difference_as_percent_of_the_mean_size": 3.5, "mean_absolute_difference_in_changes_between_members_as_percent_of_their_mean_size": 2.3}, "PBEsol against r²SCAN": {"on_each_member's_sign": {"agree": 2, "disagree": 0}, "on_each_pair's_order": {"agree": 1, "disagree": 0}, "mean_difference": -0.85, "mean_absolute_difference_as_percent_of_the_mean_size": 3.1, "mean_absolute_difference_in_changes_between_members_as_percent_of_their_mean_size": 1.7}}}, {"quantity": "the guest's mean stiffness against being moved alone, as a change in per cent from that of the atom that it replaces", "methods_and_checks": ["Each value is from VASP's force constants in that method, our T-matrix for one defect, and phono3py's Boltzmann equation, with our own sum over the three lowest branches. HSE06 and PBEsol take part of their force constants from r²SCAN, so the three aren't independent. Scattering by free carriers is left out, and for dopants that give them the measured added resistivity is typically four times r²SCAN's. For other impurities r²SCAN's is typically off by a factor of 1.6, either way. Both missed our pass mark of 1.5."], "members": [{"member": "Al2O3", "r²SCAN": 13.0, "HSE06": 15.0, "PBEsol": 12.0}, {"member": "AlN", "r²SCAN": 1.0, "HSE06": 3.0, "PBEsol": 3.0}], "agreement": {"margin": 2.0, "all methods": {"on_each_member's_sign": {"agree": 1, "disagree": 0, "too_close_to_tell": 1}, "on_each_pair's_order": {"agree": 1, "disagree": 0}}, "HSE06 against r²SCAN": {"on_each_member's_sign": {"agree": 1, "disagree": 0, "too_close_to_tell": 1}, "on_each_pair's_order": {"agree": 1, "disagree": 0}, "mean_difference": 2.0, "mean_absolute_difference_as_percent_of_the_mean_size": 28.6, "mean_absolute_difference_in_changes_between_members_as_percent_of_their_mean_size": 0.0}, "PBEsol against r²SCAN": {"on_each_member's_sign": {"agree": 1, "disagree": 0, "too_close_to_tell": 1}, "on_each_pair's_order": {"agree": 1, "disagree": 0}, "mean_difference": 0.5, "mean_absolute_difference_as_percent_of_the_mean_size": 21.4, "mean_absolute_difference_in_changes_between_members_as_percent_of_their_mean_size": 25.0}}}]}